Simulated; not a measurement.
{"formula": "Ga2Ge3V20S40", "space_group": "C2", "property": "a calculation that gave no result", "of": {"calculation": "relaxation and ground state"}, "method": {"name": "r²SCAN", "program": "dft"}, "structure": {"cell": {"a": 21.72, "b": 9.704, "c": 15.358, "beta": 134.99}, "sites": [["Ga", "4c", 0.2, 0, 0.8], ["Ge", "2a", 0, 0.0005, 0], ["Ge", "4c", 0.1, 0.5002, 0.4], ["V", "4c", 0.0164, 0.1044, 0.2748], ["V", "4c", 0.0421, 0.3959, 0.9587], ["V", "4c", 0.058, 0.8957, 0.442], ["V", "4c", 0.0836, 0.6043, 0.125], ["V", "4c", 0.1168, 0.6051, 0.6751], ["V", "4c", 0.1415, 0.8962, 0.3584], ["V", "4c", 0.1584, 0.3949, 0.8422], ["V", "4c", 0.1834, 0.1044, 0.5252], ["V", "4c", 0.2165, 0.1055, 0.0744], ["V", "4c", 0.2415, 0.3954, 0.7583], ["S", "4c", 0.0037, 0.8712, 0.7552], ["S", "4c", 0.0087, 0.3641, 0.7631], ["S", "4c", 0.0456, 0.636, 0.4544], ["S", "4c", 0.0481, 0.1291, 0.4518], ["S", "4c", 0.0515, 0.6292, 0.9478], ["S", "4c", 0.0543, 0.1363, 0.9455], ["S", "4c", 0.0903, 0.8627, 0.6354], ["S", "4c", 0.0964, 0.371, 0.6448], ["S", "4c", 0.1034, 0.3712, 0.1555], ["S", "4c", 0.1089, 0.864, 0.1634], ["S", "4c", 0.145, 0.1373, 0.8547], ["S", "4c", 0.1482, 0.6292, 0.8519], ["S", "4c", 0.1518, 0.1292, 0.3484], ["S", "4c", 0.1545, 0.6366, 0.3456], ["S", "4c", 0.1901, 0.3631, 0.0353], ["S", "4c", 0.1964, 0.8711, 0.0445], ["S", "4c", 0.2035, 0.8712, 0.5554], ["S", "4c", 0.209, 0.364, 0.5634], ["S", "4c", 0.245, 0.6377, 0.255], ["S", "4c", 0.2481, 0.1293, 0.2516]], "relaxed_in": null, "starting_structure": "a calculated one from the Materials Project"}, "notes_on_the_results": {"notes": ["It was stopped before it finished."]}, "run_times": {"relaxation_and_ground_state": ["The learned potential PET-OMat, first guess at the structure, which DFT may not use (65 atoms): 12 s on 4 vCPUs (AMD EPYC).", "r²SCAN single point (65 atoms, 16 k-points, spin-polarised): 54 s on 16 vCPUs (AMD EPYC).", "r²SCAN relaxation, with its SCF unconverged (65 atoms, 45 k-points, spin-polarised, 1 step): 47 min on 16 vCPUs (AMD EPYC).", "r²SCAN relaxation, unfinished (65 atoms, 45 k-points, spin-polarised): 5.0 h on 32 vCPUs (Intel Xeon).", "Together these used 173 vCPU-hours."]}}